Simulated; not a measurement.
{"formula": "YF3", "space_group": "P-3c1", "property": "doping limits", "method": {"name": "r²SCAN supercells of the charged native defects, at one k-point, corrected for their size, and set against HSE06's band edges", "program": "VASP 6.6.1, with our DFT code for the band edges and the permittivity, and pydefect 0.10.1 for the correction", "known_error": "Where two crystals' limits differed by 0.75 eV or more, the one with the lower value had reached the higher measured carrier density in 26 of 26 p-type pairs, mostly against three oxides, and 36 of 47 n-type ones, and in wide gaps the limits can be too hopeful by 0.7 eV or more."}, "notes": ["The limits are from vacancies of Y and F; interstitial Y and F; the antisites F on Y and Y on F. Net charges are in brackets, with any spin. With its electrons paired, each is taken at its usual charges, or, if it has none, at growing charges of both signs, up to one that is too great for it, and beyond 4 only as far as its ions' full charges lead. Unpaired electrons are tried where one of those states has a level for them. A listed state needn't be the defect's stable one anywhere in the gap, and at a high charge may include carriers that the host traps beside it. The supercell has 72 atoms, and its images lie 9.7 Å apart. There, at one mean-value k-point, away from Γ, VASP relaxed 61 defect structures with PBEsol, and then, with r²SCAN, each defect's best at each charge that it held. A relaxation stops, often at its first step in the second functional, once it is predicted to gain under 4 meV more in the first or 8 meV in the second, and that gain is counted. One that runs out of steps may have up to 50 meV left. The size correction (after Kumagai and Oba) uses a static permittivity of 12.5 to 14.4 by axis.", "A limit is the Fermi level at which the first of these native defects costs nothing, and says nothing of whether a dopant dissolves or is shallow. The growth may be as rich in F as the element is at 0 K, and isn't limited by the hot gas.", "The remaining notes are on the crystal's structure and ground state.", "A real form can lie above another if it is made at high pressure or temperature. DFT can also misrank two forms, as r²SCAN puts rutile above anatase, and hcp Co above bcc.", "The gap of a halide in r²SCAN is typically 25 to 35% too narrow, by our tests."], "caution": "Some of these results are doubtful; see the notes after them.", "structure": {"cell": {"a": 6.765, "c": 6.95}, "sites": [["Y", "6f", 0.3458, 0, 0.25], ["F", "2a", 0, 0, 0.25], ["F", "4d", "1/3", "2/3", 0.1822], ["F", "12g", 0.0675, 0.3742, 0.9211]], "relaxed_in": "r²SCAN", "starting_structure": "a calculated one from the Materials Project"}, "values": {"host_band_gap_eV": 10.02, "p_type_limit_above_valence_band_eV": 1.04, "n_type_limit_below_conduction_band_eV": 1.36, "growth_for_these_limits": "the best for each doping", "are_only_lower_bounds": true}, "ground_state": {"method": "r²SCAN", "program": "our DFT code", "energy_above_hull_meV_per_atom": 27, "magnetic_order": "none"}, "notes_on_the_results": {"notes": ["Aligned by the mean electrostatic potential, HSE06's valence-band top lies 1.08 eV below r²SCAN's, and its conduction-band bottom 0.48 eV above r²SCAN's, whose gap is 8.46 eV with the supercell's settings. The chemical potentials are bounded by the crystal's competing phases, calculated in our DFT code with r²SCAN at 0 K. Any lower form of its own formula is ignored.", "p-type limit: 1.04 eV, counted from the valence-band top into the gap. With the Fermi level there, the F vacancy (+) costs nothing. This is in the growth that favours p-type doping most, with chemical potentials, counted from the elements at 0 K, of −17.84 eV for Y and 0.00 eV for F, in equilibrium with F₂.", "In that growth, with the Fermi level at the valence-band top, the formation energies, in the order in which the donors would pin it, are −1.04 eV for the F vacancy (+), 0.43 eV for Y on F (4+), 0.42 eV for interstitial F (+), 1.28 eV for interstitial Y (3+), 7.31 eV for Y on F (3+, spin 1/2), 8.22 eV for interstitial Y (2+, spin 1/2), 14.52 eV for Y on F (2+, spin 1) and 21.40 eV for Y on F (+, spin 3/2). Around the F vacancy (+), its 3 nearest Y (at first 2.31 to 2.47 Å away) move about 0.1 Å outwards, and its 8 nearest F (at first 2.51 to 2.68 Å away) move by up to 0.1 Å outwards and 0.6 Å inwards.", "n-type limit: 1.36 eV, counted from the conduction-band bottom into the gap. With the Fermi level there, the F vacancy (−) and the Y vacancy (3−) cost nothing. This is in the growth that favours n-type doping most, with chemical potentials, counted from the elements at 0 K, of −0.12 eV for Y and −5.90 eV for F.", "In that growth, with the Fermi level at the conduction-band bottom, the formation energies, in the order in which the acceptors would pin it, are −1.36 eV for the F vacancy (−), −4.08 eV for the Y vacancy (3−), −0.52 eV for interstitial F (−), 2.86 eV for Y on F (4−), 2.87 eV for F on Y (3−, spin 1/2), 3.11 eV for Y on F (3−, spin 1/2), 3.23 eV for Y on F (2−), 4.11 eV for the Y vacancy (2−, spin 1/2), 4.42 eV for Y on F (−, spin 1/2), 10.33 eV for F on Y (2−) and 18.69 eV for F on Y (−, spin 1/2). For F on Y (4−), a lower form of F on Y (3−, spin 1/2) and a lower form of Y on F (4−) there is only a rough estimate from PBEsol, by which each would pin the Fermi level later. Around the F vacancy (−), its 3 nearest Y (at first 2.26 Å away) move about 0.2 Å inwards, and its 9 nearest F (at first 2.52 to 2.68 Å away) move by under 0.05 Å on average.", "HSE06 often falls short in a gap this wide. DD-RSH-CAM, a hybrid whose exact exchange follows the crystal's screening in r²SCAN, puts the band edges 13.4 eV apart, by our DFT code and without spin–orbit coupling. With its edges in place of HSE06's, the same defects would give a p-type limit of 3.44 eV and an n-type limit of 2.38 eV. That can't be trusted across so large a difference, but the limits from HSE06 are probably too hopeful.", "F on Y (2+) and F on Y (+) are left out, since each doesn't hold that charge here, and takes electrons from the valence band or from distant atoms. Whether a defect holds a charge was tested only in PBEsol or r²SCAN, so a state that is left out might be held with the Fermi level between r²SCAN's band edge and HSE06's. The p-type limit lies beyond r²SCAN's own band edge, so such a state could pin the Fermi level sooner.", "A self-trapped hole in the perfect crystal, which isn't counted here, costs nothing with the Fermi level 1.73 eV above the valence-band top, so by this method it pins the Fermi level there first.", "The remaining notes are on the crystal's structure and ground state.", "The crystal lies 27 meV per atom above another structure of this formula, a measured one (COD 4124705) in space group Pnma."]}, "run_times": {"this_property": ["Our DFT code, r²SCAN single point (24 atoms, 48 k-points): 8 s on 4 vCPUs (Intel Xeon 6975P-C).", "Our DFT code, HSE06 single point (24 atoms, 18 k-points): 24 s on 16 vCPUs (AMD EPYC).", "Our DFT code, r²SCAN single point with band energies (24 atoms, 5×5×5 k-mesh, bands at 4 k-points): 8 s on 4 vCPUs (AMD EPYC 9R45).", "Our DFT code, r²SCAN DFPT Γ-point phonons, permittivity and Born charges with their ground state (24 atoms, 48 k-points, further k-points of its own for the field's response): 49 s on 16 vCPUs (AMD EPYC).", "pydefect, finite-size charge corrections, 84 runs: 2 to 4 s each on 4 vCPUs (AMD EPYC), summing to 3.7 min.", "Our DFT code, r²SCAN DFPT permittivity and Born charges with their ground state (24 atoms, 48 k-points, further k-points of its own for the field's response): 10 s on 16 vCPUs (AMD EPYC).", "Our DFT code, RPA@r²SCAN dielectric matrix at one q-point with its ground state (24 atoms, 9 k-points, 1,149 empty bands, 150 eV screening cutoff): 32 s on 16 vCPUs (AMD EPYC).", "Our DFT code, DD-RSH-CAM single point (24 atoms, 18 k-points): 28 s on 16 vCPUs (AMD EPYC).", "Its runs, timed or not, include those on the perfect crystal, and any on an element, but not those behind its hull of competing phases."]}}